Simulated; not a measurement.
{"formula": "Ni2MnF6", "space_group": "P-31m", "property": "band gap", "method": {"name": "HSE06, without phonons or spin–orbit coupling", "program": "dft", "known_error": "In our tests on 44 magnetic insulators of 3d metals, HSE06 missed the measured gap, mostly an edge of absorption, by 0.7 eV on average, and was usually too wide."}, "notes": ["The least direct gap is taken within one spin.", "HSE06's band edges were sought on its k-mesh, at points where the ground state's bands lie at or near their edges, and where its own levels pointed to a narrower gap. So a place that symmetry doesn't fix is usually taken from those bands, and is only rough.", "Excitations within a partly filled d shell can absorb light far below this gap.", "Coordinates of k are in the reciprocal axes of the conventional cell.", "The remaining notes are on the crystal's structure and ground state.", "r²SCAN+U can choose the wrong magnetic order, or give one to a crystal that really has none."], "values": {"band_gap_eV": 5.08, "gap_type": "indirect", "valence_top_at": "L", "conduction_bottom_at": "near k = (0.66, −0.33, 0.34)", "least_direct_gap_eV": 5.13, "least_direct_gap_at": "near k = (0.62, −0.25, 0.33)", "sizes_of_the_largest_moments_within_atomic_spheres_μB": {"Mn": 4.3, "Ni": 1.75}}, "structure": {"cell": {"a": 5.129, "c": 4.606}, "sites": [["Ni", "2c", "1/3", "2/3", 0], ["Mn", "1b", 0, 0, 0.5], ["F", "6k", 0.3416, 0, 0.2353]], "relaxed_in": "r²SCAN+U (U = 2.4 eV on Ni and 1.7 eV on Mn)", "starting_structure": "a calculated one from the Alexandria database"}, "ground_state": {"method": "r²SCAN+U", "program": "dft", "energy_above_hull_meV_per_atom": 7, "band_gap_eV": 3.83, "magnetic_order": "ferrimagnetic"}, "notes_on_the_results": {"notes": ["Both edges belong to the majority spin."]}, "run_times": {"this_property": ["HSE06 single point with band energies (9 atoms, 4×4×4 k-mesh, bands at 2 k-points, spin-polarised): 32 s on 16 vCPUs (AMD EPYC)."]}}